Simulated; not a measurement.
{"formula": "Nb2MnIr5", "space_group": "Amm2", "property": "electric field gradients and quadrupole couplings", "method": {"name": "r²SCAN", "program": "dft", "known_error": "These runs use the DFT code's usual PAW data, as the ground state did."}, "notes": ["The gradients are for atoms at rest. Vzz is the tensor's principal value of largest size. A coupling is the size of eQVzz/h, for the isotope's tabulated quadrupole moment Q (Stone, IAEA, INDC(NDS)-0833, 2021). A site's number counts its element's sites in the structure's order.", "Spin–orbit coupling is left out, which can move the gradients at and beside Ir. In our tests it moved some heavy elements' by next to nothing, and Bi's in Bi₂Se₃ by over half.", "The gradients are those of the magnetic state, whose order, uneven filling of the orbitals or slight distortion can give a site a gradient or an asymmetry that the structure's symmetry forbids. Where it makes a site's atoms differ, the largest is given. An NQR line leaves out the hyperfine field of that order, which would split it.", "The remaining notes are on the crystal's structure and ground state.", "r²SCAN can give a metal moments that are too large, or that the real one lacks, and can choose the wrong order."], "caution": "Some of these results are doubtful; see the notes after them.", "structure": {"cell": {"a": 4.456, "b": 5.581, "c": 9.536}, "sites": [["Nb", "2a", 0, 0, 0], ["Nb", "2b", 0.5, 0, 0.3291], ["Mn", "2a", 0, 0, 0.5119], ["Ir", "2b", 0.5, 0, 0.8282], ["Ir", "4d", 0, 0.2451, 0.7517], ["Ir", "4e", 0.5, 0.2441, 0.5793]], "relaxed_in": "r²SCAN", "starting_structure": "a calculated one from the Open Quantum Materials Database"}, "values": {"sites": {"Nb1": {"Vzz_1e21_V_per_m2": -5.05, "asymmetry": 0.79, "isotope": "93Nb", "quadrupole_coupling_size_MHz": 39.1, "highest_NQR_line_MHz": 6.17}, "Nb2": {"Vzz_1e21_V_per_m2": -2.35, "asymmetry": 0.56, "isotope": "93Nb", "quadrupole_coupling_size_MHz": 18.1, "highest_NQR_line_MHz": 2.94}, "Mn": {"Vzz_1e21_V_per_m2": -1.7, "asymmetry": 0.02, "isotope": "55Mn", "quadrupole_coupling_size_MHz": 13.6, "highest_NQR_line_MHz": 4.07}, "Ir1": {"Vzz_1e21_V_per_m2": -9.75, "asymmetry": 0.56, "Vzz_axis": "along a", "isotope": "191Ir", "quadrupole_coupling_size_MHz": 192, "highest_NQR_line_MHz": 101}, "Ir2": {"Vzz_1e21_V_per_m2": 11.8, "asymmetry": 0.89, "Vzz_axis": "at 42° to its shortest bond (to Mn)", "isotope": "191Ir", "quadrupole_coupling_size_MHz": 233, "highest_NQR_line_MHz": 131}, "Ir3": {"Vzz_1e21_V_per_m2": 5.02, "asymmetry": 0.81, "Vzz_axis": "towards a neighbouring Nb", "isotope": "191Ir", "quadrupole_coupling_size_MHz": 99.1, "highest_NQR_line_MHz": 54.8}}}, "ground_state": {"method": "r²SCAN", "program": "dft", "energy_above_hull_meV_per_atom": 7, "magnetic_order": "antiferromagnetic"}, "notes_on_the_results": {"notes": ["By Löwdin's projections in the DFT code, Ir1's d orbitals hold 7.86 electrons, and dxy + dx²−y² − (dxz + dyz)/2 − dz² is 0.00, with z along the axis of Vzz; Ir2's d orbitals hold 7.93 electrons, and dxy + dx²−y² − (dxz + dyz)/2 − dz² is −0.05, with z along the axis of Vzz; Ir3's d orbitals hold 7.93 electrons, and dxy + dx²−y² − (dxz + dyz)/2 − dz² is 0.00, with z along the axis of Vzz. These counts move charge from anions to cations, so they compare only between sites with like neighbours, and to about 0.03 electron. A positive imbalance makes Vzz more positive, but uneven p orbitals, which aren't counted, often outweigh it.", "The gradient at Ir1, Ir2 and Ir3 is less sure than the known error says.", "At Nb1, Nb2 and Mn, a coarser mesh of k-points may change the gradient by up to a quarter, or by 0.04 × 10²¹ V/m² where it is small.", "Where the asymmetry is near 1, Vzz's sign and axis say little."]}, "run_times": {"this_property": ["r²SCAN single point with electric field gradients (16 atoms, 768 k-points, spin-polarised): 2.2 min on 16 vCPUs (Intel Xeon).", "r²SCAN single point with electric field gradients on a coarser k-mesh as a check (16 atoms, 360 k-points, spin-polarised): 3.8 min on 16 vCPUs (Intel Xeon).", "r²SCAN single point (16 atoms, 360 k-points, spin-polarised): 90 s on 16 vCPUs (AMD EPYC).", "Together these used 2.0 vCPU-hours."]}}